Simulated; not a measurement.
{"material": "amorphous Nd₀.₅Zr₀.₅O₁.₅N₀.₁₇ on GaN", "family": "amorphous insulators on GaN and silicon carbide", "design": {"channel": "GaN", "host": "Nd", "guest": "Zr", "share": 0.5, "nitrogen": 0.1}, "what": "one periodic stack of amorphous Nd₀.₅Zr₀.₅O₁.₅N₀.₁₇ and GaN(0001), with two interfaces", "formula": "Ga120Nd19Zr19H18N127O65", "method": "Quenched from the melt with the learned potential PET-MAD, and partly relaxed in r²SCAN (our DFT code) with the channel's inner planes held. The barriers use this stack's line-up, HSE06 edges for the channel, and dielectric-dependent PBE0 edges for the vibrating glass. The channel is two mirrored halves, whose backs are capped with hydrogen and face each other across a gap.", "check_against_measurements": {"summary": "Barriers for holes were compared with 18 photoemission values from three groups, mostly of simple oxides on GaN. A change of insulator within one group's values was 0.63 eV off, against 1.03 eV for predicting no change, but among the metal oxides alone it was hardly better than predicting no change. Barriers for electrons failed the same check (1.6 eV off, no better than no change), and oxynitrides, the interface's own dipole and the other properties are unchecked.", "properties": {"barrier for holes": {"bar": "missed, with an error in a change of 0.63 eV, where 0.5 was allowed and predicting no change gives 1.03", "least_change_taken_as_resolved": "0.65 eV"}}, "failed": {"barrier for electrons": "an error in a change of 1.63 eV, against a bar of 0.50 and 1.60 for predicting no change"}}, "known_limit": "Against 12 measured cases on GaN and SiC, ten of this method's conduction edges were within about 0.8 eV, as often high as low. MgO's was about 3 eV too low, and that of an oxide of Al and Ti 1.5 eV too high. So a change in the barrier for electrons between insulators was no better than predicting none. Where our DFT code holds a lanthanide's 4f shell in the core, it uses pslibrary's PAW files with an added f projector. That projector was set by agreement with VASP, so a repeat in VASP isn't wholly independent.", "caveats": ["The learned potential treated Nd as La. DFT has Nd with its 4f shell in the core, so the edges leave out any 4f levels.", "By our own rule, a cell is partly crystallised if its cations' strongest Bragg peak is over half a perfect crystal's. Glassy ones have 0.15 to 0.4 of it, and some lie between.", "The hybrid's gaps of these glasses can miss those of real films by about 2 eV either way. Silica's is 9.9 eV against a measured 8.9 (Afanas'ev and Stesmans, 2000), and MgO's barriers on GaN are 2.3 eV for holes and 0.1 for electrons, against a measured 1.2 and 2.8 (Supardan and colleagues, 2019)."], "against_photoemission": "This very pair wasn't compared. In the check's ZrO₂ on GaN, the insulator's conduction edge over the channel's valence edge is 0.32 eV below one group's measured value, and the barrier for holes is 0.75 eV above one group's measured value. Nitrogen moves the valence edge, and this design may miss by another amount.", "quench_ps": 13.8, "partly_crystallised": false, "strongest_bragg_peak_of_the_cations": 0.222, "barriers_ev": {"electrons": 1.926, "holes": -0.227}, "r2scan_gap_at_one_k_point_ev": 1.247, "largest_force_left_ev_angstrom": 0.091, "structure_from_learned_potential": {"lattice_angstrom": [[9.567, 5.524, 0.0], [-9.567, 5.524, 0.0], [0.0, 0.0, 46.402]], "sites_fractional": [["Ga", 0.999, 0.5015, 0.6042], ["Ga", 0.1649, 0.8339, 0.6025], ["Ga", 0.011, 0.0067, 0.6042], ["Ga", 0.1704, 0.3403, 0.607], ["Ga", 0.3314, 0.6681, 0.6051], ["Ga", 0.3349, 0.169, 0.6056], ["Ga", 0.5028, 0.5063, 0.6087], ["Ga", 0.6645, 0.8337, 0.5955], ["Ga", 0.4931, 0.0003, 0.6024], ["Ga", 0.6643, 0.3288, 0.607], ["Ga", 0.8346, 0.6728, 0.6037], ["Ga", 0.8316, 0.1657, 0.6052], ["N", 0.1653, 0.6667, 0.5903], ["N", 0.3293, 0.0022, 0.5896], ["N", 0.172, 0.1752, 0.591], ["N", 0.3366, 0.5036, 0.5913], ["N", 0.498, 0.8353, 0.5901], ["N", 0.5019, 0.3376, 0.5929], ["N", 0.6663, 0.6672, 0.5902], ["N", 0.8365, 0.0008, 0.5915], ["N", 0.6656, 0.165, 0.5908], ["N", 0.8294, 0.5, 0.592], ["N", 0.0005, 0.8372, 0.5896], ["N", 0.9988, 0.3331, 0.5922], ["Ga", 0.1665, 0.6663, 0.5484], ["Ga", 0.3323, 0.001, 0.5479], ["Ga", 0.1685, 0.1689, 0.549], ["Ga", 0.334, 0.4998, 0.5495], ["Ga", 0.4972, 0.833, 0.5473], ["Ga", 0.5003, 0.3341, 0.55], ["Ga", 0.6659, 0.6635, 0.5477], ["Ga", 0.8363, 0.0025, 0.5479], ["Ga", 0.667, 0.1674, 0.5487], ["Ga", 0.8324, 0.4992, 0.5492], ["Ga", 0.0001, 0.834, 0.548], ["Ga", 0.001, 0.3336, 0.5493], ["N", 0.0, 0.5, 0.5349], ["N", 0.1667, 0.8333, 0.5349], ["N", 0.0, 0.0, 0.5349], ["N", 0.1667, 0.3333, 0.5349], ["N", 0.3333, 0.6667, 0.5349], ["N", 0.3333, 0.1667, 0.5349], ["N", 0.5, 0.5, 0.5349], ["N", 0.6667, 0.8333, 0.5349], ["N", 0.5, 0.0, 0.5349], ["N", 0.6667, 0.3333, 0.5349], ["N", 0.8333, 0.6667, 0.5349], ["N", 0.8333, 0.1667, 0.5349], ["Ga", 0.0, 0.5, 0.4927], ["Ga", 0.1667, 0.8333, 0.4927], ["Ga", 0.0, 0.0, 0.4927], ["Ga", 0.1667, 0.3333, 0.4927], ["Ga", 0.3333, 0.6667, 0.4927], ["Ga", 0.3333, 0.1667, 0.4927], ["Ga", 0.5, 0.5, 0.4927], ["Ga", 0.6667, 0.8333, 0.4927], ["Ga", 0.5, 0.0, 0.4927], ["Ga", 0.6667, 0.3333, 0.4927], ["Ga", 0.8333, 0.6667, 0.4927], ["Ga", 0.8333, 0.1667, 0.4927], ["N", 0.1667, 0.6667, 0.4789], ["N", 0.3333, 1.0, 0.4789], ["N", 0.1667, 0.1667, 0.4789], ["N", 0.3333, 0.5, 0.4789], ["N", 0.5, 0.8333, 0.4789], ["N", 0.5, 0.3333, 0.4789], ["N", 0.6667, 0.6667, 0.4789], ["N", 0.8333, 1.0, 0.4789], ["N", 0.6667, 0.1667, 0.4789], ["N", 0.8333, 0.5, 0.4789], ["N", 0.0, 0.8333, 0.4789], ["N", 1.0, 0.3333, 0.4789], ["Ga", 0.1667, 0.6667, 0.4368], ["Ga", 0.3333, 1.0, 0.4368], ["Ga", 0.1667, 0.1667, 0.4368], ["Ga", 0.3333, 0.5, 0.4368], ["Ga", 0.5, 0.8333, 0.4368], ["Ga", 0.5, 0.3333, 0.4368], ["Ga", 0.6667, 0.6667, 0.4368], ["Ga", 0.8333, 1.0, 0.4368], ["Ga", 0.6667, 0.1667, 0.4368], ["Ga", 0.8333, 0.5, 0.4368], ["Ga", 0.0, 0.8333, 0.4368], ["Ga", 1.0, 0.3333, 0.4368], ["N", 0.0, 0.5, 0.423], ["N", 0.1667, 0.8333, 0.423], ["N", 0.0, 0.0, 0.423], ["N", 0.1667, 0.3333, 0.423], ["N", 0.3333, 0.6667, 0.423], ["N", 0.3333, 0.1667, 0.423], ["N", 0.5, 0.5, 0.423], ["N", 0.6667, 0.8333, 0.423], ["N", 0.5, 0.0, 0.423], ["N", 0.6667, 0.3333, 0.423], ["N", 0.8333, 0.6667, 0.423], ["N", 0.8333, 0.1667, 0.423], ["Ga", 0.0, 0.5, 0.3808], ["Ga", 0.1667, 0.8333, 0.3808], ["Ga", 0.0, 0.0, 0.3808], ["Ga", 0.1667, 0.3333, 0.3808], ["Ga", 0.3333, 0.6667, 0.3808], ["Ga", 0.3333, 0.1667, 0.3808], ["Ga", 0.5, 0.5, 0.3808], ["Ga", 0.6667, 0.8333, 0.3808], ["Ga", 0.5, 0.0, 0.3808], ["Ga", 0.6667, 0.3333, 0.3808], ["Ga", 0.8333, 0.6667, 0.3808], ["Ga", 0.8333, 0.1667, 0.3808], ["N", 0.1667, 0.6667, 0.367], ["N", 0.3333, 1.0, 0.367], ["N", 0.1667, 0.1667, 0.367], ["N", 0.3333, 0.5, 0.367], ["N", 0.5, 0.8333, 0.367], ["N", 0.5, 0.3333, 0.367], ["N", 0.6667, 0.6667, 0.367], ["N", 0.8333, 1.0, 0.367], ["N", 0.6667, 0.1667, 0.367], ["N", 0.8333, 0.5, 0.367], ["N", 0.0, 0.8333, 0.367], ["N", 1.0, 0.3333, 0.367], ["H", 0.3333, 1.0, 0.345], ["H", 0.1667, 0.1667, 0.345], ["H", 0.3333, 0.5, 0.345], ["H", 0.5, 0.8333, 0.345], ["H", 0.6667, 0.6667, 0.345], ["H", 0.6667, 0.1667, 0.345], ["H", 0.8333, 0.5, 0.345], ["H", 0.0, 0.8333, 0.345], ["H", 1.0, 0.3333, 0.345], ["Ga", 0.0061, 0.5022, 0.0], ["Ga", 0.1744, 0.8296, 0.0004], ["Ga", 0.0049, 0.002, 0.0017], ["Ga", 0.172, 0.3345, 0.0016], ["Ga", 0.3373, 0.6622, 0.0005], ["Ga", 0.3381, 0.171, 0.9979], ["Ga", 0.5057, 0.4985, 0.9993], ["Ga", 0.6749, 0.8387, 0.9982], ["Ga", 0.5037, 0.0007, 0.0071], ["Ga", 0.6664, 0.3316, 0.9989], ["Ga", 0.8365, 0.6669, 0.0073], ["Ga", 0.8416, 0.1678, 0.9979], ["N", 0.1721, 0.665, 0.0148], ["N", 0.3363, 0.0025, 0.0134], ["N", 0.1727, 0.1667, 0.0142], ["N", 0.3417, 0.5, 0.0146], ["N", 0.5055, 0.8333, 0.0132], ["N", 0.5033, 0.3321, 0.0139], ["N", 0.6705, 0.6709, 0.0135], ["N", 0.8367, 0.0019, 0.014], ["N", 0.6733, 0.1678, 0.013], ["N", 0.8345, 0.4976, 0.0134], ["N", 0.0072, 0.8324, 0.0139], ["N", 0.0021, 0.3341, 0.0136], ["Ga", 0.1673, 0.6661, 0.0563], ["Ga", 0.3324, 0.0012, 0.0565], ["Ga", 0.1683, 0.1673, 0.0561], ["Ga", 0.3344, 0.4997, 0.0562], ["Ga", 0.5006, 0.8316, 0.0565], ["Ga", 0.4999, 0.333, 0.0557], ["Ga", 0.6651, 0.667, 0.0565], ["Ga", 0.8333, 0.0006, 0.0559], ["Ga", 0.6697, 0.1687, 0.0563], ["Ga", 0.8335, 0.4979, 0.0566], ["Ga", 0.0023, 0.8348, 0.0569], ["Ga", 0.0002, 0.333, 0.0558], ["N", 0.0, 0.5, 0.0698], ["N", 0.1667, 0.8333, 0.0698], ["N", 0.0, 0.0, 0.0698], ["N", 0.1667, 0.3333, 0.0698], ["N", 0.3333, 0.6667, 0.0698], ["N", 0.3333, 0.1667, 0.0698], ["N", 0.5, 0.5, 0.0698], ["N", 0.6667, 0.8333, 0.0698], ["N", 0.5, 0.0, 0.0698], ["N", 0.6667, 0.3333, 0.0698], ["N", 0.8333, 0.6667, 0.0698], ["N", 0.8333, 0.1667, 0.0698], ["Ga", 0.0, 0.5, 0.1119], ["Ga", 0.1667, 0.8333, 0.1119], ["Ga", 0.0, 0.0, 0.1119], ["Ga", 0.1667, 0.3333, 0.1119], ["Ga", 0.3333, 0.6667, 0.1119], ["Ga", 0.3333, 0.1667, 0.1119], ["Ga", 0.5, 0.5, 0.1119], ["Ga", 0.6667, 0.8333, 0.1119], ["Ga", 0.5, 0.0, 0.1119], ["Ga", 0.6667, 0.3333, 0.1119], ["Ga", 0.8333, 0.6667, 0.1119], ["Ga", 0.8333, 0.1667, 0.1119], ["N", 0.1667, 0.6667, 0.1257], ["N", 0.3333, 1.0, 0.1257], ["N", 0.1667, 0.1667, 0.1257], ["N", 0.3333, 0.5, 0.1257], ["N", 0.5, 0.8333, 0.1257], ["N", 0.5, 0.3333, 0.1257], ["N", 0.6667, 0.6667, 0.1257], ["N", 0.8333, 1.0, 0.1257], ["N", 0.6667, 0.1667, 0.1257], ["N", 0.8333, 0.5, 0.1257], ["N", 0.0, 0.8333, 0.1257], ["N", 1.0, 0.3333, 0.1257], ["Ga", 0.1667, 0.6667, 0.1679], ["Ga", 0.3333, 1.0, 0.1679], ["Ga", 0.1667, 0.1667, 0.1679], ["Ga", 0.3333, 0.5, 0.1679], ["Ga", 0.5, 0.8333, 0.1679], ["Ga", 0.5, 0.3333, 0.1679], ["Ga", 0.6667, 0.6667, 0.1679], ["Ga", 0.8333, 1.0, 0.1679], ["Ga", 0.6667, 0.1667, 0.1679], ["Ga", 0.8333, 0.5, 0.1679], ["Ga", 0.0, 0.8333, 0.1679], ["Ga", 1.0, 0.3333, 0.1679], ["N", 0.0, 0.5, 0.1817], ["N", 0.1667, 0.8333, 0.1817], ["N", 0.0, 0.0, 0.1817], ["N", 0.1667, 0.3333, 0.1817], ["N", 0.3333, 0.6667, 0.1817], ["N", 0.3333, 0.1667, 0.1817], ["N", 0.5, 0.5, 0.1817], ["N", 0.6667, 0.8333, 0.1817], ["N", 0.5, 0.0, 0.1817], ["N", 0.6667, 0.3333, 0.1817], ["N", 0.8333, 0.6667, 0.1817], ["N", 0.8333, 0.1667, 0.1817], ["Ga", 0.0, 0.5, 0.2239], ["Ga", 0.1667, 0.8333, 0.2239], ["Ga", 0.0, 0.0, 0.2239], ["Ga", 0.1667, 0.3333, 0.2239], ["Ga", 0.3333, 0.6667, 0.2239], ["Ga", 0.3333, 0.1667, 0.2239], ["Ga", 0.5, 0.5, 0.2239], ["Ga", 0.6667, 0.8333, 0.2239], ["Ga", 0.5, 0.0, 0.2239], ["Ga", 0.6667, 0.3333, 0.2239], ["Ga", 0.8333, 0.6667, 0.2239], ["Ga", 0.8333, 0.1667, 0.2239], ["N", 0.1667, 0.6667, 0.2377], ["N", 0.3333, 1.0, 0.2377], ["N", 0.1667, 0.1667, 0.2377], ["N", 0.3333, 0.5, 0.2377], ["N", 0.5, 0.8333, 0.2377], ["N", 0.5, 0.3333, 0.2377], ["N", 0.6667, 0.6667, 0.2377], ["N", 0.8333, 1.0, 0.2377], ["N", 0.6667, 0.1667, 0.2377], ["N", 0.8333, 0.5, 0.2377], ["N", 0.0, 0.8333, 0.2377], ["N", 1.0, 0.3333, 0.2377], ["H", 0.3333, 1.0, 0.2597], ["H", 0.1667, 0.1667, 0.2597], ["H", 0.3333, 0.5, 0.2597], ["H", 0.5, 0.8333, 0.2597], ["H", 0.6667, 0.6667, 0.2597], ["H", 0.6667, 0.1667, 0.2597], ["H", 0.8333, 0.5, 0.2597], ["H", 0.0, 0.8333, 0.2597], ["H", 1.0, 0.3333, 0.2597], ["O", 0.1513, 0.1028, 0.8346], ["N", 0.8244, 0.9443, 0.776], ["Nd", 0.3437, 0.0568, 0.8514], ["Nd", 0.9952, 0.0814, 0.7414], ["O", 0.3405, 0.5346, 0.8459], ["Nd", 0.5565, 0.3208, 0.7966], ["O", 0.3428, 0.6563, 0.9614], ["Zr", 0.0278, 0.4145, 0.7712], ["O", 0.8958, 0.8833, 0.8501], ["O", 0.3491, 0.2472, 0.7719], ["O", 0.8607, 0.2091, 0.7596], ["Zr", 0.7341, 0.2939, 0.7392], ["O", 0.5923, 0.1214, 0.762], ["O", 0.6536, 0.2899, 0.6463], ["O", 0.8313, 0.6925, 0.786], ["O", 0.0111, 0.5234, 0.9607], ["O", 0.2239, 0.0614, 0.6986], ["N", 0.5263, 0.54, 0.649], ["O", 0.7918, 0.0324, 0.8953], ["Nd", 0.207, 0.6355, 0.8663], ["O", 0.3265, 0.1494, 0.6465], ["O", 0.6978, 0.4682, 0.9075], ["O", 0.1804, 0.3418, 0.963], ["O", 0.1667, 0.0032, 0.883], ["O", 0.7429, 0.2355, 0.698], ["Nd", 0.5915, 0.4072, 0.68], ["O", 0.1093, 0.466, 0.912], ["Nd", 0.2272, 0.3243, 0.82], ["Nd", 0.8828, 0.7006, 0.8793], ["Zr", 0.5163, 0.3339, 0.9323], ["O", 0.3871, 0.4069, 0.9132], ["O", 0.1277, 0.2992, 0.7729], ["N", 0.7452, 0.5318, 0.8402], ["Nd", 0.9711, 0.3356, 0.6783], ["O", 0.8532, 0.7092, 0.6431], ["O", 0.6515, 0.2226, 0.8367], ["O", 0.1499, 0.8275, 0.6424], ["Zr", 0.355, 0.535, 0.6661], ["Zr", 0.5392, 0.5547, 0.8435], ["O", 0.9124, 0.8755, 0.911], ["O", 0.647, 0.9329, 0.6843], ["O", 0.1988, 0.8246, 0.9613], ["Zr", 0.1893, 0.3444, 0.9225], ["O", 0.8396, 0.3601, 0.8788], ["Nd", 0.341, 0.0632, 0.7446], ["Nd", 0.6211, 0.8881, 0.861], ["O", 0.3354, 0.6768, 0.644], ["N", 0.4587, 0.3298, 0.844], ["Nd", 0.3036, 0.7798, 0.7959], ["Zr", 0.0164, 0.0541, 0.8714], ["Nd", 0.8509, 0.3529, 0.9288], ["Zr", 0.1904, 0.6636, 0.9361], ["Zr", 0.8746, 0.2709, 0.8449], ["O", 0.3416, 0.3665, 0.6962], ["Zr", 0.6629, 0.7345, 0.7832], ["Zr", 0.6274, 0.0919, 0.6673], ["Nd", 0.3713, 0.445, 0.747], ["O", 0.1278, 0.7608, 0.6982], ["Zr", 0.6396, 0.3489, 0.8676], ["N", 0.1825, 0.3568, 0.6481], ["Nd", 0.038, 0.9122, 0.8047], ["O", 0.0899, 0.9417, 0.7555], ["O", 0.7747, 0.0719, 0.8278], ["O", 0.9984, 0.9901, 0.963], ["O", 0.8271, 0.5686, 0.6947], ["O", 0.2454, 0.5663, 0.7638], ["O", 0.4578, 0.9894, 0.6417], ["O", 0.3257, 0.8384, 0.7458], ["O", 0.0951, 0.7159, 0.9043], ["O", 0.6212, 0.7508, 0.8249], ["O", 0.0643, 0.1457, 0.9143], ["Nd", 0.8269, 0.9005, 0.6684], ["O", 0.0638, 0.6506, 0.7725], ["O", 0.3512, 0.1767, 0.9579], ["O", 0.0338, 0.0319, 0.6437], ["O", 0.4555, 0.019, 0.6976], ["O", 0.8102, 0.138, 0.645], ["O", 0.661, 0.3176, 0.9595], ["O", 0.298, 0.9825, 0.8019], ["O", 0.5468, 0.8557, 0.7798], ["O", 0.6871, 0.8504, 0.9581], ["O", 0.3542, 0.7137, 0.9059], ["Zr", 0.9803, 0.6625, 0.6653], ["O", 0.0391, 0.2461, 0.8579], ["Nd", 0.5179, 0.6572, 0.928], ["Zr", 0.1822, 0.6441, 0.7279], ["N", 0.998, 0.4553, 0.7267], ["O", 0.8766, 0.8667, 0.7121], ["O", 0.6119, 0.6771, 0.8804], ["O", 0.512, 0.5154, 0.7957], ["O", 0.5409, 0.5018, 0.9607], ["Zr", 0.8564, 0.0009, 0.9343], ["Nd", 0.5272, 0.8446, 0.7264], ["Nd", 0.1563, 0.9743, 0.9313], ["O", 0.4958, 0.2024, 0.8982], ["O", 0.9897, 0.51, 0.6448], ["O", 0.8487, 0.1645, 0.9578], ["O", 0.5801, 0.3364, 0.7311], ["N", 0.9927, 0.4293, 0.817], ["Nd", 0.9171, 0.7118, 0.7373], ["O", 0.5774, 0.668, 0.7431], ["Zr", 0.2926, 0.9683, 0.6706], ["O", 0.0111, 0.1562, 0.6933], ["Zr", 0.722, 0.0475, 0.7861], ["Zr", 0.1861, 0.1929, 0.6706], ["Zr", 0.9035, 0.5683, 0.8098], ["O", 0.7983, 0.4197, 0.7755], ["O", 0.3848, 0.8503, 0.8475], ["O", 0.3338, 0.627, 0.7059], ["O", 0.0558, 0.726, 0.8341]]}, "structure_after_r2scan": {"lattice_angstrom": [[9.567, 5.524, 0.0], [-9.567, 5.524, 0.0], [0.0, 0.0, 46.402]], "sites_fractional": [["Ga", 0.9965, 0.5005, 0.6058], ["Ga", 0.1628, 0.8323, 0.6038], ["Ga", 0.0087, 0.006, 0.6052], ["Ga", 0.1676, 0.3391, 0.6082], ["Ga", 0.33, 0.6666, 0.6053], ["Ga", 0.3323, 0.1678, 0.6065], ["Ga", 0.5002, 0.5035, 0.609], ["Ga", 0.663, 0.8329, 0.5965], ["Ga", 0.4914, 0.0002, 0.6033], ["Ga", 0.6614, 0.3281, 0.6079], ["Ga", 0.8328, 0.6742, 0.6049], ["Ga", 0.8289, 0.1647, 0.6061], ["N", 0.1628, 0.6653, 0.5909], ["N", 0.3268, 0.0008, 0.5902], ["N", 0.17, 0.1743, 0.5914], ["N", 0.334, 0.5017, 0.5915], ["N", 0.4968, 0.8352, 0.5903], ["N", 0.4991, 0.3349, 0.5928], ["N", 0.6646, 0.6664, 0.5905], ["N", 0.835, 0.0005, 0.5916], ["N", 0.6637, 0.1647, 0.5911], ["N", 0.8281, 0.5008, 0.5928], ["N", 0.9995, 0.8371, 0.5901], ["N", 0.9963, 0.3327, 0.5926], ["Ga", 0.1658, 0.6661, 0.549], ["Ga", 0.3317, 0.0008, 0.5486], ["Ga", 0.1685, 0.1691, 0.5496], ["Ga", 0.3335, 0.4992, 0.5499], ["Ga", 0.4972, 0.8332, 0.5478], ["Ga", 0.4998, 0.3336, 0.5503], ["Ga", 0.6659, 0.6636, 0.5482], ["Ga", 0.8361, 0.0024, 0.5484], ["Ga", 0.6667, 0.1674, 0.5492], ["Ga", 0.8322, 0.4993, 0.5499], ["Ga", 0.0001, 0.834, 0.5487], ["Ga", 0.0007, 0.3338, 0.5499], ["N", 0.0, 0.5, 0.5349], ["N", 0.1667, 0.8333, 0.5349], ["N", 0.0, 0.0, 0.5349], ["N", 0.1667, 0.3333, 0.5349], ["N", 0.3333, 0.6667, 0.5349], ["N", 0.3333, 0.1667, 0.5349], ["N", 0.5, 0.5, 0.5349], ["N", 0.6667, 0.8333, 0.5349], ["N", 0.5, 0.0, 0.5349], ["N", 0.6667, 0.3333, 0.5349], ["N", 0.8333, 0.6667, 0.5349], ["N", 0.8333, 0.1667, 0.5349], ["Ga", 0.0, 0.5, 0.4927], ["Ga", 0.1667, 0.8333, 0.4927], ["Ga", 0.0, 0.0, 0.4927], ["Ga", 0.1667, 0.3333, 0.4927], ["Ga", 0.3333, 0.6667, 0.4927], ["Ga", 0.3333, 0.1667, 0.4927], ["Ga", 0.5, 0.5, 0.4927], ["Ga", 0.6667, 0.8333, 0.4927], ["Ga", 0.5, 0.0, 0.4927], ["Ga", 0.6667, 0.3333, 0.4927], ["Ga", 0.8333, 0.6667, 0.4927], ["Ga", 0.8333, 0.1667, 0.4927], ["N", 0.1667, 0.6667, 0.4789], ["N", 0.3333, 1.0, 0.4789], ["N", 0.1667, 0.1667, 0.4789], ["N", 0.3333, 0.5, 0.4789], ["N", 0.5, 0.8333, 0.4789], ["N", 0.5, 0.3333, 0.4789], ["N", 0.6667, 0.6667, 0.4789], ["N", 0.8333, 1.0, 0.4789], ["N", 0.6667, 0.1667, 0.4789], ["N", 0.8333, 0.5, 0.4789], ["N", 0.0, 0.8333, 0.4789], ["N", 1.0, 0.3333, 0.4789], ["Ga", 0.1667, 0.6667, 0.4368], ["Ga", 0.3333, 1.0, 0.4368], ["Ga", 0.1667, 0.1667, 0.4368], ["Ga", 0.3333, 0.5, 0.4368], ["Ga", 0.5, 0.8333, 0.4368], ["Ga", 0.5, 0.3333, 0.4368], ["Ga", 0.6667, 0.6667, 0.4368], ["Ga", 0.8333, 1.0, 0.4368], ["Ga", 0.6667, 0.1667, 0.4368], ["Ga", 0.8333, 0.5, 0.4368], ["Ga", 0.0, 0.8333, 0.4368], ["Ga", 1.0, 0.3333, 0.4368], ["N", 0.0, 0.5, 0.423], ["N", 0.1667, 0.8333, 0.423], ["N", 0.0, 0.0, 0.423], ["N", 0.1667, 0.3333, 0.423], ["N", 0.3333, 0.6667, 0.423], ["N", 0.3333, 0.1667, 0.423], ["N", 0.5, 0.5, 0.423], ["N", 0.6667, 0.8333, 0.423], ["N", 0.5, 0.0, 0.423], ["N", 0.6667, 0.3333, 0.423], ["N", 0.8333, 0.6667, 0.423], ["N", 0.8333, 0.1667, 0.423], ["Ga", 0.0, 0.5, 0.3808], ["Ga", 0.1667, 0.8333, 0.3808], ["Ga", 0.0, 0.0, 0.3808], ["Ga", 0.1667, 0.3333, 0.3808], ["Ga", 0.3333, 0.6667, 0.3808], ["Ga", 0.3333, 0.1667, 0.3808], ["Ga", 0.5, 0.5, 0.3808], ["Ga", 0.6667, 0.8333, 0.3808], ["Ga", 0.5, 0.0, 0.3808], ["Ga", 0.6667, 0.3333, 0.3808], ["Ga", 0.8333, 0.6667, 0.3808], ["Ga", 0.8333, 0.1667, 0.3808], ["N", 0.1667, 0.6667, 0.367], ["N", 0.3333, 1.0, 0.367], ["N", 0.1667, 0.1667, 0.367], ["N", 0.3333, 0.5, 0.367], ["N", 0.5, 0.8333, 0.367], ["N", 0.5, 0.3333, 0.367], ["N", 0.6667, 0.6667, 0.367], ["N", 0.8333, 1.0, 0.367], ["N", 0.6667, 0.1667, 0.367], ["N", 0.8333, 0.5, 0.367], ["N", 0.0, 0.8333, 0.367], ["N", 1.0, 0.3333, 0.367], ["H", 0.3333, 1.0, 0.345], ["H", 0.1667, 0.1667, 0.345], ["H", 0.3333, 0.5, 0.345], ["H", 0.5, 0.8333, 0.345], ["H", 0.6667, 0.6667, 0.345], ["H", 0.6667, 0.1667, 0.345], ["H", 0.8333, 0.5, 0.345], ["H", 0.0, 0.8333, 0.345], ["H", 1.0, 0.3333, 0.345], ["Ga", 0.0031, 0.5003, 0.9991], ["Ga", 0.1719, 0.8282, 0.9988], ["Ga", 0.003, 0.0007, 0.0005], ["Ga", 0.1699, 0.3336, 0.0001], ["Ga", 0.3345, 0.6612, 0.9994], ["Ga", 0.3353, 0.1694, 0.9969], ["Ga", 0.504, 0.4983, 0.9984], ["Ga", 0.6729, 0.8368, 0.9969], ["Ga", 0.5024, 0.9999, 0.006], ["Ga", 0.6639, 0.3303, 0.9981], ["Ga", 0.835, 0.6664, 0.0062], ["Ga", 0.8397, 0.1668, 0.996], ["N", 0.1697, 0.6642, 0.0142], ["N", 0.3345, 0.0007, 0.0129], ["N", 0.1705, 0.1662, 0.0137], ["N", 0.3391, 0.499, 0.014], ["N", 0.5039, 0.8323, 0.0128], ["N", 0.501, 0.3311, 0.0135], ["N", 0.6693, 0.6703, 0.0134], ["N", 0.8347, 0.001, 0.0131], ["N", 0.6721, 0.167, 0.0126], ["N", 0.8324, 0.4969, 0.0132], ["N", 0.0058, 0.8317, 0.0137], ["N", 0.0001, 0.3325, 0.0131], ["Ga", 0.167, 0.6661, 0.0557], ["Ga", 0.332, 0.0009, 0.0558], ["Ga", 0.1679, 0.1674, 0.0554], ["Ga", 0.3339, 0.4994, 0.0556], ["Ga", 0.5005, 0.8314, 0.0558], ["Ga", 0.4995, 0.3328, 0.0551], ["Ga", 0.6651, 0.6671, 0.056], ["Ga", 0.833, 0.0006, 0.055], ["Ga", 0.6697, 0.1685, 0.0556], ["Ga", 0.8333, 0.498, 0.056], ["Ga", 0.0022, 0.8346, 0.0563], ["Ga", 0.9999, 0.3327, 0.0551], ["N", 0.0, 0.5, 0.0698], ["N", 0.1667, 0.8333, 0.0698], ["N", 0.0, 0.0, 0.0698], ["N", 0.1667, 0.3333, 0.0698], ["N", 0.3333, 0.6667, 0.0698], ["N", 0.3333, 0.1667, 0.0698], ["N", 0.5, 0.5, 0.0698], ["N", 0.6667, 0.8333, 0.0698], ["N", 0.5, 0.0, 0.0698], ["N", 0.6667, 0.3333, 0.0698], ["N", 0.8333, 0.6667, 0.0698], ["N", 0.8333, 0.1667, 0.0698], ["Ga", 0.0, 0.5, 0.1119], ["Ga", 0.1667, 0.8333, 0.1119], ["Ga", 0.0, 0.0, 0.1119], ["Ga", 0.1667, 0.3333, 0.1119], ["Ga", 0.3333, 0.6667, 0.1119], ["Ga", 0.3333, 0.1667, 0.1119], ["Ga", 0.5, 0.5, 0.1119], ["Ga", 0.6667, 0.8333, 0.1119], ["Ga", 0.5, 0.0, 0.1119], ["Ga", 0.6667, 0.3333, 0.1119], ["Ga", 0.8333, 0.6667, 0.1119], ["Ga", 0.8333, 0.1667, 0.1119], ["N", 0.1667, 0.6667, 0.1257], ["N", 0.3333, 1.0, 0.1257], ["N", 0.1667, 0.1667, 0.1257], ["N", 0.3333, 0.5, 0.1257], ["N", 0.5, 0.8333, 0.1257], ["N", 0.5, 0.3333, 0.1257], ["N", 0.6667, 0.6667, 0.1257], ["N", 0.8333, 1.0, 0.1257], ["N", 0.6667, 0.1667, 0.1257], ["N", 0.8333, 0.5, 0.1257], ["N", 0.0, 0.8333, 0.1257], ["N", 1.0, 0.3333, 0.1257], ["Ga", 0.1667, 0.6667, 0.1679], ["Ga", 0.3333, 1.0, 0.1679], ["Ga", 0.1667, 0.1667, 0.1679], ["Ga", 0.3333, 0.5, 0.1679], ["Ga", 0.5, 0.8333, 0.1679], ["Ga", 0.5, 0.3333, 0.1679], ["Ga", 0.6667, 0.6667, 0.1679], ["Ga", 0.8333, 1.0, 0.1679], ["Ga", 0.6667, 0.1667, 0.1679], ["Ga", 0.8333, 0.5, 0.1679], ["Ga", 0.0, 0.8333, 0.1679], ["Ga", 1.0, 0.3333, 0.1679], ["N", 0.0, 0.5, 0.1817], ["N", 0.1667, 0.8333, 0.1817], ["N", 0.0, 0.0, 0.1817], ["N", 0.1667, 0.3333, 0.1817], ["N", 0.3333, 0.6667, 0.1817], ["N", 0.3333, 0.1667, 0.1817], ["N", 0.5, 0.5, 0.1817], ["N", 0.6667, 0.8333, 0.1817], ["N", 0.5, 0.0, 0.1817], ["N", 0.6667, 0.3333, 0.1817], ["N", 0.8333, 0.6667, 0.1817], ["N", 0.8333, 0.1667, 0.1817], ["Ga", 0.0, 0.5, 0.2239], ["Ga", 0.1667, 0.8333, 0.2239], ["Ga", 0.0, 0.0, 0.2239], ["Ga", 0.1667, 0.3333, 0.2239], ["Ga", 0.3333, 0.6667, 0.2239], ["Ga", 0.3333, 0.1667, 0.2239], ["Ga", 0.5, 0.5, 0.2239], ["Ga", 0.6667, 0.8333, 0.2239], ["Ga", 0.5, 0.0, 0.2239], ["Ga", 0.6667, 0.3333, 0.2239], ["Ga", 0.8333, 0.6667, 0.2239], ["Ga", 0.8333, 0.1667, 0.2239], ["N", 0.1667, 0.6667, 0.2377], ["N", 0.3333, 1.0, 0.2377], ["N", 0.1667, 0.1667, 0.2377], ["N", 0.3333, 0.5, 0.2377], ["N", 0.5, 0.8333, 0.2377], ["N", 0.5, 0.3333, 0.2377], ["N", 0.6667, 0.6667, 0.2377], ["N", 0.8333, 1.0, 0.2377], ["N", 0.6667, 0.1667, 0.2377], ["N", 0.8333, 0.5, 0.2377], ["N", 0.0, 0.8333, 0.2377], ["N", 1.0, 0.3333, 0.2377], ["H", 0.3333, 1.0, 0.2597], ["H", 0.1667, 0.1667, 0.2597], ["H", 0.3333, 0.5, 0.2597], ["H", 0.5, 0.8333, 0.2597], ["H", 0.6667, 0.6667, 0.2597], ["H", 0.6667, 0.1667, 0.2597], ["H", 0.8333, 0.5, 0.2597], ["H", 0.0, 0.8333, 0.2597], ["H", 1.0, 0.3333, 0.2597], ["O", 0.1442, 0.0859, 0.8331], ["N", 0.8155, 0.9411, 0.7768], ["Nd", 0.3386, 0.049, 0.8479], ["Nd", 0.9866, 0.0699, 0.7428], ["O", 0.3208, 0.5261, 0.8432], ["Nd", 0.5507, 0.32, 0.7972], ["O", 0.3355, 0.6555, 0.9606], ["Zr", 0.022, 0.4029, 0.7704], ["O", 0.8918, 0.8654, 0.849], ["O", 0.3417, 0.2402, 0.7738], ["O", 0.8482, 0.2022, 0.7587], ["Zr", 0.7205, 0.2895, 0.7396], ["O", 0.5801, 0.1231, 0.7637], ["O", 0.6441, 0.2879, 0.6468], ["O", 0.8259, 0.6872, 0.7858], ["O", 0.0007, 0.5166, 0.96], ["O", 0.2209, 0.0599, 0.6996], ["N", 0.5168, 0.5279, 0.6492], ["O", 0.7832, 0.0187, 0.8941], ["Nd", 0.1979, 0.6341, 0.8647], ["O", 0.3201, 0.1475, 0.6471], ["O", 0.694, 0.4614, 0.9069], ["O", 0.1716, 0.338, 0.9615], ["O", 0.1649, 0.9887, 0.882], ["O", 0.7358, 0.2365, 0.698], ["Nd", 0.5818, 0.3984, 0.6812], ["O", 0.091, 0.4531, 0.9108], ["Nd", 0.2242, 0.3071, 0.8186], ["Nd", 0.8745, 0.6866, 0.8786], ["Zr", 0.5094, 0.3327, 0.9315], ["O", 0.3797, 0.4086, 0.9135], ["O", 0.1216, 0.2882, 0.7718], ["N", 0.7358, 0.5153, 0.8397], ["Nd", 0.9628, 0.3297, 0.6797], ["O", 0.8504, 0.7175, 0.644], ["O", 0.5926, 0.1917, 0.8366], ["O", 0.1445, 0.8217, 0.6436], ["Zr", 0.3511, 0.531, 0.6671], ["Zr", 0.5164, 0.5484, 0.8432], ["O", 0.9109, 0.8677, 0.9101], ["O", 0.6448, 0.9297, 0.6856], ["O", 0.1886, 0.8208, 0.9596], ["Zr", 0.1781, 0.3371, 0.9207], ["O", 0.8088, 0.3229, 0.8787], ["Nd", 0.332, 0.0545, 0.7466], ["Nd", 0.605, 0.8794, 0.8604], ["O", 0.3359, 0.6729, 0.6439], ["N", 0.4408, 0.3295, 0.8437], ["Nd", 0.3022, 0.7704, 0.7946], ["Zr", 0.0153, 0.0359, 0.8702], ["Nd", 0.8397, 0.3494, 0.9279], ["Zr", 0.1776, 0.655, 0.9344], ["Zr", 0.8776, 0.2553, 0.8465], ["O", 0.3353, 0.3651, 0.6974], ["Zr", 0.6585, 0.7307, 0.7833], ["Zr", 0.6219, 0.0858, 0.669], ["Nd", 0.3668, 0.4377, 0.7484], ["O", 0.1101, 0.7514, 0.7001], ["Zr", 0.6207, 0.3359, 0.8665], ["N", 0.1751, 0.3547, 0.6492], ["Nd", 0.0348, 0.8929, 0.8046], ["O", 0.0829, 0.9352, 0.756], ["O", 0.7542, 0.0665, 0.8285], ["O", 0.9933, 0.9825, 0.9622], ["O", 0.8115, 0.5621, 0.6952], ["O", 0.2397, 0.5568, 0.7637], ["O", 0.4543, 0.9882, 0.6422], ["O", 0.3207, 0.8336, 0.7458], ["O", 0.0763, 0.6966, 0.9029], ["O", 0.608, 0.7467, 0.8244], ["O", 0.0619, 0.1358, 0.9133], ["Nd", 0.831, 0.9086, 0.6709], ["O", 0.0605, 0.6434, 0.7721], ["O", 0.3424, 0.1706, 0.9572], ["O", 0.0313, 0.0343, 0.6443], ["O", 0.449, 0.0146, 0.6982], ["O", 0.8048, 0.1354, 0.6456], ["O", 0.6548, 0.3137, 0.9589], ["O", 0.2821, 0.9642, 0.8002], ["O", 0.5384, 0.852, 0.7786], ["O", 0.6797, 0.8424, 0.9569], ["O", 0.3395, 0.7029, 0.9051], ["Zr", 0.9679, 0.6576, 0.6669], ["O", 0.0403, 0.2336, 0.8575], ["Nd", 0.5049, 0.6523, 0.9273], ["Zr", 0.175, 0.6399, 0.7286], ["N", 0.9933, 0.4486, 0.7262], ["O", 0.8734, 0.8611, 0.7133], ["O", 0.5921, 0.6729, 0.8803], ["O", 0.5024, 0.5104, 0.7954], ["O", 0.5378, 0.5049, 0.9602], ["Zr", 0.851, 0.9914, 0.9324], ["Nd", 0.5159, 0.8301, 0.7266], ["Nd", 0.1513, 0.9721, 0.9301], ["O", 0.4764, 0.2008, 0.8986], ["O", 0.9809, 0.5052, 0.6463], ["O", 0.8411, 0.1611, 0.956], ["O", 0.5629, 0.326, 0.7305], ["N", 0.9723, 0.4083, 0.8163], ["Nd", 0.9128, 0.7068, 0.7381], ["O", 0.5689, 0.6613, 0.7436], ["Zr", 0.2882, 0.9679, 0.6714], ["O", 0.0021, 0.1496, 0.6944], ["Zr", 0.711, 0.0436, 0.7859], ["Zr", 0.1807, 0.1916, 0.6725], ["Zr", 0.8933, 0.5535, 0.8099], ["O", 0.7852, 0.42, 0.7744], ["O", 0.3762, 0.841, 0.8464], ["O", 0.3287, 0.6278, 0.706], ["O", 0.0478, 0.7078, 0.8348]]}, "definitions": "The barrier for holes is the channel's valence edge less the insulator's, and that for electrons is the insulator's conduction edge less the channel's. By our own rule, the glass's valence edge passes over one filled level for every 20 anions, which in oxides usually puts it 0.2 to 0.7 eV under the highest, and with nitrogen can put it further. Its conduction edge passes over up to as many empty levels that are spread over fewer than ten atoms.", "run_times": ["r²SCAN and HSE06 on the channel's crystal in our DFT code (4 atoms): 11 s on 16 vCPUs (Intel Xeon).", "melt, quench and vibrations of the glass with PET-MAD, 6 runs (96 atoms): 1,385 to 1,803 s each on 4 vCPUs (AMD EPYC).", "r²SCAN relaxation of the glass in our DFT code, 6 runs (96 atoms): 345 to 638 s each on 16 vCPUs (AMD EPYC, Intel Xeon).", "levels of the glass in our DFT code, once with HSE06 and twice with dielectric-dependent PBE0, 6 runs (96 atoms): 207 to 460 s each on 16 vCPUs (AMD EPYC, Intel Xeon).", "melt and quench of the insulator on the channel with PET-MAD, 10 runs (278 atoms): 1,035 to 2,094 s each on 16 vCPUs (AMD EPYC).", "r²SCAN relaxation of the stack in our DFT code, 10 runs (368 atoms): 467 to 1,259 s each on 16 vCPUs (AMD EPYC, Intel Xeon)."]}